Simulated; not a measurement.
{"formula": "Zn5SeS4", "space_group": "P3m1", "property": "Raman spectrum", "method": {"name": "harmonic modes at Γ, from force constants, Born charges and Raman tensors by perturbation theory in r²SCAN, with Placzek's formula for a powder's areas at 532 nm and 300 K, off resonance", "program": "The DFT code, with our own scripts for the modes, their symmetries and their areas", "known_error": "In our tests on 40 insulators, half of 110 measured Raman lines were met within 1.4%, and nine in ten within 7%; the line of largest area was the one that is measured strongest in 8 of 10 crystals (whose spectra we took from memory), and no efficiency was set against a measured one."}, "notes": ["Strongest means of largest area. Widths aren't calculated, and a narrow line may stand taller.", "Only a few kinds of bond are examined in naming a mode's motion, so it may also stretch others.", "Polar modes are given at their transverse frequencies, with only the Raman area that is scattered within about 15 cm⁻¹ of those. Their longitudinal and oblique waves scatter at other frequencies, and are left out of the lines, the total and the shares.", "Stability away from Γ wasn't calculated.", "The remaining notes are on the crystal's structure and ground state.", "The gap in r²SCAN is typically 20 to 30% too narrow, by our tests."], "caution": "Some of these results are doubtful; see the notes after them.", "structure": {"cell": {"a": 3.845, "c": 31.56}, "sites": [["Zn", "1a", 0, 0, 0], ["Zn", "1a", 0, 0, 0.1965], ["Zn", "1a", 0, 0, 0.3933], ["Zn", "1a", 0, 0, 0.59], ["Zn", "1a", 0, 0, 0.7951], ["Zn", "1b", "1/3", "2/3", 0.0982], ["Zn", "1b", "1/3", "2/3", 0.2949], ["Zn", "1b", "1/3", "2/3", 0.4916], ["Zn", "1b", "1/3", "2/3", 0.688], ["Zn", "1b", "1/3", "2/3", 0.8929], ["Se", "1a", 0, 0, 0.7173], ["Se", "1a", 0, 0, 0.9222], ["S", "1a", 0, 0, 0.1224], ["S", "1a", 0, 0, 0.3191], ["S", "1a", 0, 0, 0.5158], ["S", "1b", "1/3", "2/3", 0.024], ["S", "1b", "1/3", "2/3", 0.2208], ["S", "1b", "1/3", "2/3", 0.4175], ["S", "1b", "1/3", "2/3", 0.6142], ["S", "1b", "1/3", "2/3", 0.8191]], "relaxed_in": "r²SCAN", "starting_structure": "a calculated one from the Alexandria database"}, "values": {"lines_allowed_by_symmetry": 38, "strongest_line_cm-1": 274, "strongest_line_percent_of_area": 20, "strongest_line_efficiency_1e-9_per_cm_per_sr": 13, "total_efficiency_1e-9_per_cm_per_sr": 65, "lines": [{"frequency_cm-1": 26, "symmetry": "E", "area_percent_of_strongest": null, "kinetic_energy_and_motion": "Zn 61%, S 22%, Se 17%"}, {"frequency_cm-1": 26, "symmetry": "E", "area_percent_of_strongest": null, "kinetic_energy_and_motion": "Zn 62%, S 24%"}, {"frequency_cm-1": 44, "symmetry": "E", "area_percent_of_strongest": null, "kinetic_energy_and_motion": "Zn 58%, Se 29%"}, {"frequency_cm-1": 48, "symmetry": "E", "area_percent_of_strongest": null, "kinetic_energy_and_motion": "Zn 69%, S 28%"}, {"frequency_cm-1": 59, "symmetry": "E", "area_percent_of_strongest": 1, "kinetic_energy_and_motion": "Zn 69%, S 23%"}, {"frequency_cm-1": 60, "symmetry": "A1", "area_percent_of_strongest": "<1", "kinetic_energy_and_motion": "Zn 62%, S 22%, Se 16%"}, {"frequency_cm-1": 60, "symmetry": "E", "area_percent_of_strongest": 7, "kinetic_energy_and_motion": "Zn 66%, S 19%"}, {"frequency_cm-1": 61, "symmetry": "A1", "area_percent_of_strongest": 56, "kinetic_energy_and_motion": "Zn 64%, S 24%"}, {"frequency_cm-1": 65, "symmetry": "E", "area_percent_of_strongest": 6, "kinetic_energy_and_motion": "Zn 72%, S 24%"}, {"frequency_cm-1": 69, "symmetry": "E", "area_percent_of_strongest": "<1", "kinetic_energy_and_motion": "Zn 75%, S 25%"}, {"frequency_cm-1": 71, "symmetry": "E", "area_percent_of_strongest": 32, "kinetic_energy_and_motion": "Zn 76%, S 24%"}, {"frequency_cm-1": 110, "symmetry": "A1", "area_percent_of_strongest": 2, "kinetic_energy_and_motion": "Zn 62%, Se 24%"}, {"frequency_cm-1": 117, "symmetry": "A1", "area_percent_of_strongest": "<1", "kinetic_energy_and_motion": "Zn 74%, S 24%"}, {"frequency_cm-1": 154, "symmetry": "A1", "area_percent_of_strongest": 14, "kinetic_energy_and_motion": "Zn 76%"}, {"frequency_cm-1": 159, "symmetry": "A1", "area_percent_of_strongest": 1, "kinetic_energy_and_motion": "Zn 83%, S 15%"}, {"frequency_cm-1": 182, "symmetry": "A1", "area_percent_of_strongest": 9, "kinetic_energy_and_motion": "Zn 88%"}, {"frequency_cm-1": 184, "symmetry": "A1", "area_percent_of_strongest": 41, "kinetic_energy_and_motion": "Zn 92%"}, {"frequency_cm-1": 192, "symmetry": "A1", "area_percent_of_strongest": 48, "kinetic_energy_and_motion": "Zn 96%"}, {"frequency_cm-1": 222, "symmetry": "E", "area_percent_of_strongest": "<1", "kinetic_energy_and_motion": "Zn 52%, Se 48%; stretches Zn–Se"}, {"frequency_cm-1": 222, "symmetry": "E", "area_percent_of_strongest": 17, "kinetic_energy_and_motion": "Zn 52%, Se 48%; stretches Zn–Se"}, {"frequency_cm-1": 227, "symmetry": "A1", "area_percent_of_strongest": 12, "kinetic_energy_and_motion": "Se 51%, Zn 42%; stretches Zn–Se"}, {"frequency_cm-1": 245, "symmetry": "A1", "area_percent_of_strongest": "<1", "kinetic_energy_and_motion": "Se 52%, Zn 46%; stretches Zn–Se"}, {"frequency_cm-1": 267, "symmetry": "E", "area_percent_of_strongest": 49, "kinetic_energy_and_motion": "S 68%, Zn 32%; stretches Zn–S"}, {"frequency_cm-1": 267, "symmetry": "E", "area_percent_of_strongest": "<1", "kinetic_energy_and_motion": "S 69%, Zn 31%; stretches Zn–S"}, {"frequency_cm-1": 268, "symmetry": "E", "area_percent_of_strongest": 7, "kinetic_energy_and_motion": "S 70%, Zn 30%; stretches Zn–S"}, {"frequency_cm-1": 270, "symmetry": "E", "area_percent_of_strongest": 1, "kinetic_energy_and_motion": "S 72%, Zn 28%; stretches Zn–S"}, {"frequency_cm-1": 271, "symmetry": "E", "area_percent_of_strongest": "<1", "kinetic_energy_and_motion": "S 73%, Zn 27%; stretches Zn–S"}, {"frequency_cm-1": 272, "symmetry": "E", "area_percent_of_strongest": 31, "kinetic_energy_and_motion": "S 72%, Zn 28%; stretches Zn–S"}, {"frequency_cm-1": 273, "symmetry": "E", "area_percent_of_strongest": 7, "kinetic_energy_and_motion": "S 75%, Zn 25%; stretches Zn–S"}, {"frequency_cm-1": 274, "symmetry": "E", "area_percent_of_strongest": 100, "kinetic_energy_and_motion": "S 75%, Zn 25%; stretches Zn–S"}, {"frequency_cm-1": 286, "symmetry": "A1", "area_percent_of_strongest": 38, "kinetic_energy_and_motion": "S 68%, Zn 25%; stretches Zn–S"}, {"frequency_cm-1": 336, "symmetry": "A1", "area_percent_of_strongest": 4, "kinetic_energy_and_motion": "S 85%, Zn 15%; stretches Zn–S"}, {"frequency_cm-1": 336, "symmetry": "A1", "area_percent_of_strongest": "<1", "kinetic_energy_and_motion": "S 87%; stretches Zn–S"}, {"frequency_cm-1": 337, "symmetry": "A1", "area_percent_of_strongest": "<1", "kinetic_energy_and_motion": "S 92%; stretches Zn–S"}, {"frequency_cm-1": 337, "symmetry": "A1", "area_percent_of_strongest": 2, "kinetic_energy_and_motion": "S 82%, Zn 18%; stretches Zn–S"}, {"frequency_cm-1": 338, "symmetry": "A1", "area_percent_of_strongest": 1, "kinetic_energy_and_motion": "S 77%, Zn 23%; stretches Zn–S"}, {"frequency_cm-1": 338, "symmetry": "A1", "area_percent_of_strongest": 3, "kinetic_energy_and_motion": "S 74%, Zn 26%; stretches Zn–S"}, {"frequency_cm-1": 339, "symmetry": "A1", "area_percent_of_strongest": 10, "kinetic_energy_and_motion": "S 76%, Zn 24%; stretches Zn–S"}], "optical_modes_by_where_symmetry_allows_them": {"Raman and infrared": "19A1 + 19E"}, "mean_electronic_permittivity": 5.57}, "ground_state": {"method": "r²SCAN", "program": "dft", "energy_above_hull_meV_per_atom": 11, "magnetic_order": "none"}, "notes_on_the_results": {"notes": ["Its lines under 50 cm⁻¹ aren't counted among the strongest, in the shares or in the efficiencies. They lie close to the laser's own line, and their areas go nearly as the inverse square of an unsure frequency. As calculated, and in percent of the strongest line above 50 cm⁻¹, those areas are under 1 at 26, 5 at 26, under 1 at 44 and under 1 at 48 cm⁻¹.", "A spectrum might not resolve the strongest and the lines at 271.9 and 272.8 cm⁻¹. As one line, they would have an efficiency of 17.8 × 10⁻⁹ per cm and steradian, but only vibrations that symmetry makes equal count as one line here.", "For the three strongest lines above 50 cm⁻¹, the sites with at least 15% of the kinetic energy are: S4 (18%), S1 (15%) and S5 (15%) in the E line at 274 cm⁻¹; none in the A1 line at 61 cm⁻¹; S2 (18%) and S6 (17%) in the E line at 267 cm⁻¹. An element's sites are numbered in the structure's order.", "With a least direct gap of only 2.17 eV in r²SCAN, the Raman strengths are rough, and in our test a gap of 1.2 eV gave ZnO the wrong strongest line. They grow fast as a gap narrows, so any error in the gap shows in them, and a laser of 2.33 eV that is near the real gap, or above it, gives other strengths, by resonance.", "The remaining notes are on the crystal's structure and ground state.", "Another structure of this formula, one from the Materials Project in space group I-4m2, lies 5 meV per atom below the crystal."]}, "run_times": {"this_property": ["r²SCAN DFPT Γ-point phonons, permittivity and Born charges with their ground state (20 atoms, 49 k-points, further k-points of its own for the field's response): 94 s on 16 vCPUs (AMD EPYC).", "r²SCAN DFPT Raman tensors and χ⁽²⁾ with their ground state (20 atoms, 36 k-points, 200-point k-mesh for the density and further k-points of its own for the field's response): 8.9 min on 16 vCPUs (Intel Xeon).", "Together these used 2.8 vCPU-hours."]}}